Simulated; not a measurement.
{"formula": "Rb2RuBr6", "space_group": "Fm-3m", "property": "band gap", "method": {"name": "HSE06, without phonons or spin–orbit coupling", "program": "dft", "known_error": "In our one test on a magnet of a 4d or 5d metal HSE06's gap was about 2 eV wider than the measured one, and in 44 magnetic insulators of 3d metals it missed by 0.7 eV on average."}, "notes": ["The least direct gap is taken within one spin.", "HSE06's band edges were sought on its k-mesh, at points where the ground state's bands lie at or near their edges, and where its own levels pointed to a narrower gap. So a place that symmetry doesn't fix is usually taken from those bands, and is only rough.", "Coordinates of k are in the reciprocal axes of the conventional cell.", "The remaining notes are on the crystal's structure and ground state.", "r²SCAN+rVV10 can choose the wrong magnetic order, or give one to a crystal that really has none."], "caution": "The crystal's structure or ground state is in some doubt; see the notes after the results.", "structure": {"cell": {"a": 10.33}, "sites": [["Rb", "8c", 0.25, 0.25, 0.25], ["Ru", "4a", 0, 0, 0], ["Br", "24e", 0.2412, 0, 0]], "relaxed_in": "r²SCAN+rVV10", "starting_structure": "a calculated one, made by putting other elements into a structure from the Materials Project or the Crystallography Open Database and relaxing it with the learned potential PET-OMat"}, "values": {"band_gap_eV": 1.51, "gap_type": "indirect", "valence_top_at": "near k = (0.95, 0.5, 0)", "conduction_bottom_at": "Γ", "least_direct_gap_eV": 1.62, "least_direct_gap_at": "Γ"}, "ground_state": {"method": "r²SCAN+rVV10", "program": "dft", "energy_above_hull_meV_per_atom": 0, "band_gap_eV": 0.24, "magnetic_order": "ferromagnetic", "kind_of_order_is_decided_in_this_method": false}, "notes_on_the_results": {"notes": ["Both edges belong to the minority spin.", "The remaining notes are on the crystal's structure and ground state.", "The magnetic order is undecided, since the lowest states are too close to rank with confidence.", "A distortion to a lower symmetry strains the crystal by up to 0.4%, which is averaged out in the structure that is given.", "The ground state leaves out spin–orbit coupling, which is strong on Ru, and can change or remove the moments, and with them the order and any gap."]}, "run_times": {"this_property": ["HSE06 single point with band energies (9 atoms, 3×3×3 k-mesh, bands at 6 k-points, spin-polarised): 14 s on 16 vCPUs (AMD EPYC)."]}}